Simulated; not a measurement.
{"title": "A matched pair for the selective deposition of Ru: Ru(EtCp)₂, with SiMe₃Cl as the inhibitor, on Cu(111) and on SiOCH", "precursor": "Ru(EtCp)₂ [bis(ethylcyclopentadienyl)ruthenium]", "inhibitor": "SiMe₃Cl [chlorotrimethylsilane]", "series": ["Selective deposition: Ru(EtCp)₂ [bis(ethylcyclopentadienyl)ruthenium], after each inhibitor, on two surfaces. The first is bare Cu(111), and the second is methylated amorphous SiO₂ (a model of SiOCH), with 2.8 Si–CH₃ and 1.4 OH per nm²"], "method": "Plane-wave PAW DFT, on periodic slabs. Learned potentials quenched any glass and proposed the poses and paths, and r²SCAN+rVV10 refined the lowest, so it gives the structures, bond lengths and charges. The other functionals' energies are single points on those structures, with hybrids only where the slab has a gap. A lower pose or path may exist, and only a few sorts of first reaction were searched. On a layer those were up to three sorts at what is left of the surface, and one attack on the inhibitor.", "known_errors": "Such calculations failed our test of whether they predict a measured selectivity. A kinetic rule, which we fixed beforehand, turned their energies into a call of growth on one surface, on the other, or with no selectivity. It was right for 22 of 50 published cases (44%), where always saying “no selectivity” is right for 25. Of the 25 selective cases it got 6 and had 3 backwards, and it called 9 of the other 25 selective. Where all the functionals agreed it was right for 19 of 38. On 24 further cases it got 11, as does that same guess. This tests the slabs, the energies and that rule together, and says nothing of any one energy's accuracy. The simpler comparisons of rates that are given here weren't tested themselves, and neither they nor the methods' agreement should be read as a forecast of whether or where a film grows. Each surface is one small, ideal patch, which is taken to stay as it is. A rate is that of the most reactive site that was found, however scarce, so a face with few such sites can seem as reactive as one with many. Steps, grain boundaries, dirt, later reactions, the precursor's decomposition in the gas and the growth of nuclei are left out, so a ratio of first steps' rates isn't a film's selectivity. This method's transition states missed our check against measurements: r²SCAN+rVV10 put 18 of 19, mostly of small molecules on silicon and metals, lower against the gas than experiments do, and was off by 0.38 eV on average (76% of their mean size, or 3.7 decades in a rate at 250 °C), and rev-vdW-DF2 by 0.30 eV (59%). A second check judged r²SCAN+rVV10's mean errors by pass marks that we fixed beforehand. Its measurements are mostly of small molecules, and its desorptions mostly of weakly bound ones, near 200 K. The 55 free-energy barriers to desorption from metals were 22% off, mostly too high, which passes, but is no better than guessing one value for all (rev-vdW-DF2 was 30% off, mostly too low, and misses). Without Au and Ag r²SCAN+rVV10's error is 32%, which would miss. The 31 on bare oxides and graphite were 18% off, which passes (rev-vdW-DF2 was 29% off, and misses). The 20 prefactors of desorption were 1.5 decades off, mostly too high, which only just passes, but is no better than guessing one value for all. The 16 free-energy barriers to a first reaction on metals were 26% off, mostly too low, which misses (rev-vdW-DF2 was 26% off, mostly too low, and misses). The 14 free-energy barriers to a layer's decomposition on metals were 51% off, mostly too high, which misses, and is no better than guessing one value for all (rev-vdW-DF2 was 50% off, and misses). The worst was four times too high, in a perfect layer that left its fragments no free site, and 3 more layers gave no value. The 10 chances that a precursor reacts at a collision were 4.2 decades off, too high in 8, which misses, and is no better than guessing one value for all (rev-vdW-DF2 was 4.0 decades off, too high in 8, and misses). About half of those references are our estimates from the dose that saturates a face, whereas the calculation is for its best site. The 12 chances that H₂ or CH₄ reacts at a collision with a metal were 1.6 decades off, too high in 12, which passes (rev-vdW-DF2 was 1.0 decades off, too high in 10, and passes). The 43 full layers' densities were 27% off, which misses. On metals the outcome was right for 42 of 43 molecules that react on heating, and 18 of 27 that leave whole, which misses. Another 5 of its slowest cases hadn't ended. No rate was checked for a precursor of Mo, Ru or Hf, on a native oxide, or for any precursor on a layer. The SiOCH slab may not be in its lowest form. ", "definitions": "Energies are electronic ones, in eV, with no zero-point term. A binding energy, a top and a reaction energy count from the surface and the molecule apart, and are negative where they lie lower. A reaction's top is its highest saddle, or what stands in for one, and its products may lie higher still. Its barrier is that top above the whole molecule's bound state, as it's given. No barrier was searched between that state and the gas or a path's start, so the desorption barrier is taken as the binding's size. A reaction's values are those of the site where its path was followed, and its product may lie lower at another. A table of the fastest reaction's rates takes each method's own fastest at each temperature. But on a layer each reaction's way in from the gas was followed too, and gives the top where it's the harder step. A star marks what is bound to the surface, and ·H a molecule or ligand that has taken up a hydrogen.", "rates": {"about": "Rates are by transition-state theory, from each named method's energies on r²SCAN+rVV10's structures, with a value for each temperature. The spread is the range of the methods' logarithms. rev-vdW-DF2 and optB88-vdW are close kin, so their agreement shows little. Gases are ideal, with their translation, rigid rotation, symmetry number and spin. Calculated vibrations are r²SCAN+rVV10's harmonic ones, of the whole molecule and of the surface's light atoms that it engages. A small imaginary one counts as real, and any under 50 cm⁻¹ is raised to that. Estimated vibrations come from a rule of ours, which turns a gas's rigid motions into soft vibrations and is fitted to calculated ones, so their prefactors are only typical ones. On 919 calculated states, most of them outside that fit, it misses the free energy's thermal part by 12% on average (about 13-fold in a rate at 280 °C), and by far more with bulky ligands, so it's shifted to match a like calculated state where there is one. Every site is taken to cover 0.2 nm², to match the calculated one, to ignore its neighbours and to trap each molecule that strikes it while it's empty. Desorption follows from that by detailed balance. “At once” marks a constant over kT/h, about 10¹³ s⁻¹, where this theory fails and no spread is given. A reaction's rate is how fast an unreacted site is converted for good, if that were its only reaction. A product can fall back until its by-product leaves, or until a further step uses it up, which is assumed to take a second. Only the time that a site spends unreacted is counted, so a rate can exceed that step's. An H atom that splits off an arriving molecule on a metal is assumed not to return. The rate includes the wait for a molecule, so it can't exceed the collisions, and methods that all reach that limit may still differ on the barrier. Tunnelling, other conformers and a weakly bound molecule's free gliding are left out, so the spread isn't the whole error. These are single steps on an ideal face, and not rates of growth.", "celsius": [150, 250, 350], "pressures_Pa": {"precursor": 10, "inhibitor": 100}}, "surfaces": {"Cu(111)": {"is": "bare Cu(111)", "work_function_eV": {"r²SCAN+rVV10": 4.93}}, "SiOCH": {"is": "methylated amorphous SiO₂ (a model of SiOCH), with 2.8 Si–CH₃ and 1.4 OH per nm²", "note": "This is one patch of 1.5 nm² of one glass, whose sites differ from each other and from other patches'. It has strained small rings, and hollows about 5 Å deep. Its methyls are all on top, where a real low-k film also has them inside, and often pores.", "slab's_band_edges_from_the_vacuum_eV": {"r²SCAN+rVV10": {"highest_filled": -7.73, "lowest_empty": -1.43}, "HSE06-D3(BJ)": {"highest_filled": -8.57, "lowest_empty": -1.24}}}}, "precursor_on_the_clean_surfaces": {"Cu(111)": {"cell": "0.88 nm², 64 atoms before the gas, 4×4 k-points and 510 eV", "whole_molecule": {"held_by": "no bond or hydrogen bond, going by distances", "shortest_distances_Å": {"its H to the face's Cu": 2.29}, "bader_charge_of_the_bound_molecule_e": -0.06, "binding_energy_eV": {"r²SCAN+rVV10": -1.11, "rev-vdW-DF2": -0.88, "optB88-vdW": -1.16, "spread": "0.28 eV (25%)"}, "vibrations": "calculated", "desorption": {"log10_prefactor_per_second_at_250_C": 16.8, "log10_rate_constant_per_second": {"r²SCAN+rVV10": [4.1, 6.6, 8.2], "rev-vdW-DF2": [6.8, 8.8, 10.0], "optB88-vdW": [3.6, 6.1, 7.8], "spread": [3.2, 2.7, 2.2]}}}, "fastest_reaction_by_r²SCAN+rVV10_at_250_C": {"equation": "Ru(EtCp)₂ → C₁₄H₁₇Ru* + H*, by C–H scission", "doubts": ["Some of these results are doubtful; see the notes after them."], "sort": "scission of one of its C–H bonds", "lengths_at_its_top_Å": {"C–H, parting": 1.61}, "bader_charge_of_the_gas's_atoms_at_its_end_e": -0.65, "barrier_eV": {"r²SCAN+rVV10": 1.07, "rev-vdW-DF2": 1.22, "optB88-vdW": 1.33, "spread": "0.26 eV (24%)"}, "top_eV": {"r²SCAN+rVV10": -0.04, "rev-vdW-DF2": 0.34, "optB88-vdW": 0.17, "spread": "0.38 eV"}, "reaction_energy_eV": {"r²SCAN+rVV10": -1.02, "rev-vdW-DF2": -0.47, "optB88-vdW": -0.62, "spread": "0.55 eV (54%)"}, "vibrations": "calculated and estimated", "log10_prefactor_per_second_at_250_C": 12.4, "notes_on_the_results": {"doubts": ["By r²SCAN+rVV10 at 250 °C its H could return within a second, so its rate holds only if that H is carried off.", "On its path the molecule comes near its periodic image, so the values include that contact."]}}, "log10_rate_of_the_fastest_reaction_per_site_per_second": {"r²SCAN+rVV10": [1.4, 1.3, 1.0], "rev-vdW-DF2": [-2.8, -2.4, -2.1], "optB88-vdW": [-1.5, -0.8, -0.7], "spread": [4.2, 3.7, 3.1]}, "other_reactions": [{"equation": "Ru(EtCp)₂ → Ru(EtCp)* + EtCp*", "doubts": ["Its top is the highest structure on the lowest way through all that DFT's search calculated, and may be no true saddle.", "Some of these results are doubtful; see the notes after them."], "r²SCAN+rVV10": {"top_eV": 0.21, "reaction_energy_eV": -0.8}, "notes_on_the_results": {"doubts": ["At 250 °C its product mostly falls back.", "On its path the molecule comes near its periodic image, so the values include that contact."]}}]}, "SiOCH": {"cell": "1.45 nm², 109 atoms before the gas, 1×1 k-points and 540 eV", "whole_molecule": {"held_by": "no bond or hydrogen bond, going by distances", "shortest_distances_Å": {"its C to the face's H": 2.1}, "bader_charge_of_the_bound_molecule_e": 0.03, "binding_energy_eV": {"r²SCAN+rVV10": -0.84, "rev-vdW-DF2": -0.77, "optB88-vdW": -1.1, "HSE06-D3(BJ)": -0.97, "ωB97M-V": -0.9, "spread": "0.33 eV (39%)"}, "vibrations": "calculated", "desorption": {"log10_prefactor_per_second_at_250_C": 17.3, "log10_rate_constant_per_second": {"r²SCAN+rVV10": [8.6, 10.3, 11.4], "rev-vdW-DF2": [9.3, 10.9, 11.9], "optB88-vdW": [5.5, 7.8, 9.3], "HSE06-D3(BJ)": [7.0, 9.0, 10.3], "ωB97M-V": [7.8, 9.6, 10.8], "spread": [3.8, 3.1, 2.6]}}}, "fastest_reaction_by_r²SCAN+rVV10_at_250_C": {"equation": "O–H* + Ru(EtCp)₂ → O–Ru(EtCp)* + EtCpH", "doubts": ["Some of these results are doubtful; see the notes after them."], "sort": "exchange of its EtCp with the face's O–H", "lengths_at_its_top_Å": {"O–H, parting": 1.24, "H–C, forming": 1.35, "Ru–O, forming": 2.17}, "barrier_eV": {"r²SCAN+rVV10": 2.02, "rev-vdW-DF2": 1.98, "optB88-vdW": 1.91, "HSE06-D3(BJ)": 2.21, "ωB97M-V": 2.35, "spread": "0.44 eV (22%)"}, "top_eV": {"r²SCAN+rVV10": 1.18, "rev-vdW-DF2": 1.2, "optB88-vdW": 0.81, "HSE06-D3(BJ)": 1.24, "ωB97M-V": 1.44, "spread": "0.63 eV (53%)"}, "reaction_energy_with_the_by_product_in_the_gas_eV": {"r²SCAN+rVV10": 1.98, "rev-vdW-DF2": 1.89, "optB88-vdW": 1.57, "HSE06-D3(BJ)": 1.96, "ωB97M-V": 2.02, "spread": "0.45 eV (23%)"}, "desorption_barrier_of_the_by_product_eV": {"r²SCAN+rVV10": 1.73, "rev-vdW-DF2": 1.62, "optB88-vdW": 1.71, "HSE06-D3(BJ)": 1.57, "ωB97M-V": 1.57, "spread": "0.16 eV (9%)"}, "vibrations": "calculated", "log10_prefactor_per_second_at_250_C": 12.2, "notes_on_the_results": {"doubts": ["A stretch of its way has no located saddle, and a higher one may lie there."]}}, "log10_rate_of_the_fastest_reaction_per_site_per_second": {"r²SCAN+rVV10": [-18.6, -14.5, -11.5], "rev-vdW-DF2": [-17.8, -13.6, -10.9], "optB88-vdW": [-13.9, -10.6, -8.3], "HSE06-D3(BJ)": [-18.7, -14.3, -11.4], "ωB97M-V": [-19.5, -15.1, -12.5], "spread": [5.6, 4.5, 4.2]}}}, "inhibitor_on_the_clean_surfaces": {"Cu(111)": {"cell": "0.88 nm², 64 atoms before the gas, 4×4 k-points and 510 eV", "whole_molecule": {"held_by": "no bond or hydrogen bond, going by distances", "shortest_distances_Å": {"its Cl to the face's Cu": 2.69}, "bader_charge_of_the_bound_molecule_e": -0.02, "binding_energy_eV": {"r²SCAN+rVV10": -0.57, "rev-vdW-DF2": -0.42, "optB88-vdW": -0.54, "spread": "0.15 eV (26%)"}, "vibrations": "calculated", "desorption": {"log10_prefactor_per_second_at_250_C": 15.6, "log10_rate_constant_per_second": {"r²SCAN+rVV10": [9.8, 10.9, 11.7], "rev-vdW-DF2": [11.6, 12.4, 12.9], "optB88-vdW": [10.2, 11.3, 12.0], "spread": [1.8, 1.5, 1.2]}}}, "fastest_reaction_by_r²SCAN+rVV10_at_250_C": {"equation": "SiMe₃Cl → SiMe₃* + Cl*", "sort": "scission of its Si–Cl bond", "lengths_at_its_top_Å": {"Si–Cl, parting": 2.45}, "bader_charge_of_the_gas's_atoms_at_its_end_e": -0.53, "barrier_eV": {"r²SCAN+rVV10": 0.96, "rev-vdW-DF2": 1.01, "optB88-vdW": 1.07, "spread": "0.11 eV (11%)"}, "top_eV": {"r²SCAN+rVV10": 0.39, "rev-vdW-DF2": 0.59, "optB88-vdW": 0.53, "spread": "0.20 eV (51%)"}, "reaction_energy_eV": {"r²SCAN+rVV10": -1.01, "rev-vdW-DF2": -0.56, "optB88-vdW": -0.6, "spread": "0.45 eV (45%)"}, "vibrations": "calculated", "log10_prefactor_per_second_at_250_C": 12.1}, "log10_rate_of_the_fastest_reaction_per_site_per_second": {"r²SCAN+rVV10": [-3.7, -2.7, -3.3], "rev-vdW-DF2": [-6.1, -6.1, -6.0], "optB88-vdW": [-5.4, -5.7, -5.9], "spread": [2.4, 3.4, 2.7]}, "other_reactions": [{"equation": "SiMe₃Cl → C₃H₈ClSi* + H*, by C–H scission", "doubts": ["Some of these results are doubtful; see the notes after them."], "r²SCAN+rVV10": {"top_eV": 0.79, "reaction_energy_eV": -0.24}, "notes_on_the_results": {"doubts": ["Its reaction energy is that of a lower form of the product, to which no way was calculated."]}}]}, "SiOCH": {"cell": "1.45 nm², 109 atoms before the gas, 1×1 k-points and 540 eV", "whole_molecule": {"held_by": "1 hydrogen bond between its Cl and the face's H", "shortest_distances_Å": {"its Cl to the face's H": 2.21}, "bader_charge_of_the_bound_molecule_e": 0.04, "binding_energy_eV": {"r²SCAN+rVV10": -0.61, "rev-vdW-DF2": -0.58, "optB88-vdW": -0.79, "HSE06-D3(BJ)": -0.73, "ωB97M-V": -0.64, "spread": "0.21 eV (34%)"}, "vibrations": "calculated", "desorption": {"log10_prefactor_per_second_at_250_C": 16.3, "log10_rate_constant_per_second": {"r²SCAN+rVV10": [10.3, 11.5, 12.2], "rev-vdW-DF2": [10.7, 11.8, 12.5], "optB88-vdW": [8.2, 9.8, 10.8], "HSE06-D3(BJ)": [8.9, 10.3, 11.3], "ωB97M-V": [9.9, 11.2, 12.0], "spread": [2.5, 2.0, 1.7]}}}, "fastest_reaction_by_r²SCAN+rVV10_at_250_C": {"equation": "O–H* + SiMe₃Cl → O–SiMe₃* + HCl", "sort": "exchange of its Cl with the face's O–H", "lengths_at_its_top_Å": {"O–H, parting": 1.01, "Si–Cl, parting": 2.49, "H–Cl, forming": 1.87, "Si–O, forming": 2.03}, "barrier_eV": {"r²SCAN+rVV10": 1.38, "rev-vdW-DF2": 1.33, "optB88-vdW": 1.37, "HSE06-D3(BJ)": 1.43, "ωB97M-V": 1.41, "spread": "0.10 eV (7%)"}, "top_eV": {"r²SCAN+rVV10": 0.77, "rev-vdW-DF2": 0.75, "optB88-vdW": 0.58, "HSE06-D3(BJ)": 0.7, "ωB97M-V": 0.77, "spread": "0.19 eV (25%)"}, "reaction_energy_with_the_by_product_in_the_gas_eV": {"r²SCAN+rVV10": -0.28, "rev-vdW-DF2": -0.28, "optB88-vdW": -0.42, "HSE06-D3(BJ)": -0.36, "ωB97M-V": -0.34, "spread": "0.14 eV (50%)"}, "desorption_barrier_of_the_by_product_eV": {"r²SCAN+rVV10": 0.35, "rev-vdW-DF2": 0.32, "optB88-vdW": 0.41, "HSE06-D3(BJ)": 0.36, "ωB97M-V": 0.34, "spread": "0.09 eV (26%)"}, "vibrations": "calculated", "log10_prefactor_per_second_at_250_C": 11.7}, "log10_rate_of_the_fastest_reaction_per_site_per_second": {"r²SCAN+rVV10": [-9.3, -7.4, -6.1], "rev-vdW-DF2": [-9.1, -7.2, -6.0], "optB88-vdW": [-7.0, -5.6, -4.6], "HSE06-D3(BJ)": [-8.5, -6.8, -5.6], "ωB97M-V": [-9.2, -7.4, -6.1], "spread": [2.3, 1.8, 1.5]}}}, "inhibitor_layers": {"Cu(111)": {"form": "a layer of SiC₃H₉ and Cl from SiMe₃Cl, held by Si–Cu bonds (SiMe₃Cl → SiC₃H₉* + Cl*)", "molecules_in_the_cell": 3, "molecules_per_nm2": 2.0, "height_Å": 4.1, "bonds_to_the_face_of_its_largest_fragment": {"Si–Cu": {"for_each_molecule": 3.0, "mean_Å": 2.59}}, "share_of_the_face_hidden_from_above": 0.88, "widest_opening_from_above_Å": 1.7, "widest_opening_with_one_missing_Å": 6.1, "energy_of_adding_the_first_eV": {"r²SCAN+rVV10": -1.02, "rev-vdW-DF2": -0.57, "optB88-vdW": -0.6, "spread": "0.45 eV (44%)"}, "notes_on_the_results": {"doubts": ["By r²SCAN+rVV10 this form wouldn't be taken up in 100 s at 100 Pa and then stay for a second, between 100 and 300 °C, so the layer may not form."]}}, "SiOCH": {"form": "a layer of SiC₃H₉ from SiMe₃Cl, held by Si–O bonds, in place of some of the face's H (SiMe₃Cl + H* → SiC₃H₉* + HCl)", "doubts": ["Some of these results are doubtful; see the notes after them."], "molecules_in_the_cell": 1, "molecules_per_nm2": 0.7, "height_Å": 3.5, "bonds_to_the_face": {"Si–O": {"for_each_molecule": 1.0, "mean_Å": 1.66}}, "share_of_the_face_hidden_from_above": 0.22, "widest_opening_from_above_Å": 10.0, "face's_protons_left_in_the_cell": {"O–H": 1}, "energy_of_adding_the_first_eV": {"r²SCAN+rVV10": -0.29, "rev-vdW-DF2": -0.29, "optB88-vdW": -0.44, "HSE06-D3(BJ)": -0.38, "ωB97M-V": -0.35, "spread": "0.15 eV (52%)"}, "notes_on_the_results": {"doubts": ["By r²SCAN+rVV10 this form wouldn't be taken up in 100 s at 100 Pa and then stay for a second, between 100 and 300 °C, so the layer may not form.", "The layer that we call full hides 22% of the face, not counting the face's own groups, and has an opening 10.0 Å wide. Molecules in another form might fill that."]}}}, "precursor_on_a_full_layer": {"Cu(111)": "It wasn't calculated, since this layer isn't shown to stay at any of these temperatures, by any of the methods.", "SiOCH": "It wasn't calculated, since this layer isn't shown to stay at any of these temperatures, by any of the methods."}, "precursor_on_a_layer_with_one_molecule_missing": {"Cu(111)": "It wasn't calculated, since this layer isn't shown to stay at any of these temperatures, by any of the methods.", "SiOCH": "It wasn't calculated, since this layer isn't shown to stay at any of these temperatures, by any of the methods."}, "comparison": {"about": "These are calculated steps on ideal slabs, and no forecast of whether or where a film grows, even where the methods agree. A rule that we built on such steps called 22 of 50 published cases of selective deposition rightly (44%), where always saying “no selectivity” gets 25. What follows comes from the same states as the rates above. The precursor's uptake is how often an empty site gains it for at least a second. Where the bound molecule stays that long, every collision is assumed to count, less any that a calculated saddle before that state turns back. Otherwise it's the collisions times the chance of its likeliest reaction that leaves its central atom there. It has a range where a product can fall back or carry that atom off, or where the whole molecule, if it ignored its neighbours, would fill most sites but leaves within a second, as the further step that uses that state up takes a second or no time. Where r²SCAN+rVV10 has a by-product leave within that second, its calculated exit is the further step, and gives no range. By our own criterion the inhibitor stays where a lone molecule takes the layer's form within 100 s at 100 Pa, and then can't return to the gas within a second. A form that loses an H to a metal, or an acidic one to a bare metallic nitride's N or a metal's adsorbed O (whose hop to the metal is assumed), stays instead unless it's over 0.2 eV uphill in free energy, with that H adsorbed or gone as H₂ at 0.1 Pa, and always where we lack the H's energy. The layer is then taken to be complete, unless heat removes one of its molecules, or takes one over the top of a scission on a metal (other than a β hydrogen's), within a second, which may only thin it, and the precursor then has no rate. Nor has it where a form that wouldn't last crosses such a top, or loses one of two fragments other than H, sooner than it returns to the gas. Otherwise, where no form stays the surface is taken to be clean, though a few molecules may still break there, and where only another form does, whose layer wasn't calculated, the precursor has no rate. A layer is full by our own cut-off on what a further molecule gains, and a missing molecule's site is as it was before the inhibitor came. Further bonds, cross-links and reactions of a molecule's leftover ligands are left out, and only a few sorts of loss were searched. A form that has given off a by-product is assumed not to return, though on a hydroxylated oxide it might, by taking a neighbouring OH's proton.", "the_inhibitor's_fate": {"Cu(111)": {"r²SCAN+rVV10": ["reacts too slowly to stay", "reacts too slowly to stay", "doesn't stay"], "rev-vdW-DF2": ["reacts too slowly to stay", "doesn't stay", "doesn't stay"], "optB88-vdW": ["reacts too slowly to stay", "doesn't stay", "doesn't stay"]}, "SiOCH": {"r²SCAN+rVV10": ["reacts too slowly to stay", "reacts too slowly to stay", "reacts too slowly to stay"], "rev-vdW-DF2": ["reacts too slowly to stay", "reacts too slowly to stay", "reacts too slowly to stay"], "optB88-vdW": ["reacts too slowly to stay", "reacts too slowly to stay", "reacts too slowly to stay"], "HSE06-D3(BJ)": ["reacts too slowly to stay", "reacts too slowly to stay", "reacts too slowly to stay"], "ωB97M-V": ["reacts too slowly to stay", "reacts too slowly to stay", "reacts too slowly to stay"]}}, "log10_of_the_precursor's_uptake_on_Cu(111)_over_that_on_SiOCH": {"without the inhibitor": {"r²SCAN+rVV10": ["16.4 to 22.8", 15.8, 12.6], "rev-vdW-DF2": ["12.1 to 15.0", 11.2, 8.9], "optB88-vdW": ["9.4 to 18.1", 9.8, 7.6], "spread": [7.8, 6.0, 5.0]}}, "at_250_C": {"the inhibitor": "By r²SCAN+rVV10, on Cu(111) the inhibitor reacts too slowly to stay, and on SiOCH it reacts too slowly to stay. On Cu(111) the inhibitor would react in about 10^2.7 s, so a longer dose or a slightly lower barrier would leave some of it.", "without the inhibitor": "By r²SCAN+rVV10, on Cu(111) the precursor is taken up by reacting (Ru(EtCp)₂ → C₁₄H₁₇Ru* + H*, by C–H scission), at about 10^1 s⁻¹. On Cu(111) that holds only if the H that it loses doesn't return. On SiOCH the precursor is taken up by reacting (O–H* + Ru(EtCp)₂ → O–Ru(EtCp)* + EtCpH), at under 10^-10 s⁻¹. On SiOCH part of that reaction's way has no calculated top, so the rate may be too high. Its calculated uptake is at least tenfold faster on Cu(111) by all 3 methods."}}, "run_times": {"about": "Measured hours of all the calculations that this pair draws on, most of which other records share. A card is a GPU.", "programs": ["dft", "dft", "PET-MAD-S 1.6.0", "simple-dftd3 1.7"], "r²SCAN+rVV10": {"core_hours": 927.58, "card_hours": 0.04}, "rev-vdW-DF2": {"core_hours": 52.74}, "optB88-vdW": {"core_hours": 50.09}, "HSE06-D3(BJ)": {"core_hours": 0.27, "card_hours": 0.07}, "ωB97M-V": {"core_hours": 1.01, "card_hours": 0.15}, "searches, and other runs": {"core_hours": 231.73, "card_hours": 0.12}}}